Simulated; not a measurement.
{"property": "core-level binding energies and their shifts (XPS)", "surface": "bare Cu(111)", "species": "Hf(OMe)4 (tetramethoxohafnium), adsorbed whole. Its Hf is bonded to 2 Cu of the surface; 2 of its O are each bonded to 1 Cu of the surface.", "structure_from": "r²SCAN+rVV10 in our DFT code relaxed it, after a search with a learned potential. It's the lowest structure found in which the adsorbate stays whole, and its reactions, which may lead lower, weren't searched for. In that functional it lies at -1.42 eV from the clean slab and the free adsorbate.", "series": ["Core levels after adsorption of compounds of Hf on bare Cu(111), changing the ligands", "Core levels after adsorption of the compounds M(OMe)4 on bare Cu(111), changing the central atom M", "Core levels after adsorption of Hf(OMe)4 on the close-packed faces of bare metals, changing the metal", "Core levels after adsorption of Hf(OMe)4 on the metals, nitrides and oxides that meet in selective deposition, changing the surface"], "slab": "The slab was cut from the bulk crystal, with 4 atomic layers. The lowest 2 are held at the bulk's places. Here its cell has 64 Cu, Hf, 4 C, 4 O and 12 H in all, on 0.88 nm², which makes 1.14 of the added species per nm².", "definition": "A binding energy is the energy that takes one electron out of that atom's core shell, with the other electrons relaxed and the nuclei held, as in the main line of an X-ray photoelectron spectrum (XPS). It counts from the Fermi level. For a shift from a gas, the clean face's work function is added. A shift is this line less the other, so that a positive one is a higher binding energy. Its initial-state part is the change in the depth of the shell's Kohn–Sham level without a hole, and its final-state part is the rest, which is negative where the hole is better screened. Satellites, multiplets and vibrations are left out.", "method": "Plane-wave PAW DFT in VASP 6.6.1, in r²SCAN, RPBE and PBEsol, all on that one structure, with a cutoff of 450 eV, real-space projectors, Gaussian smearing of 0.15 eV, a shifted 4×4 mesh, and the Coulomb kernel cut off across the vacuum. The PAW files are Cu, Hf_sv_GW, C, O and H. Each energy is the difference of two self-consistent total energies, with and without the hole (ΔSCF). The hole is spherical and has no spin, and the rest of the core is frozen. The runs have no spin. The electron goes to the Fermi level. Our own classical correction, for a charge and its mirror image with the calculated dipole, takes out the repulsion of the hole's periodic images. Charges are Bader's, from critic2, and count the hole's own. They're only a rough guide to a shift, since a hole makes its atom's basin swell, and the border between two atoms of one element moves easily. So a species' gain of Bader electrons overstates what the hole draws from the slab, most of all where its atom is bonded to the surface. A bond here is a distance within about 0.4 Å of the sum of two covalent radii.", "scale": "The calculation gives only differences, so each functional is made to match one measured line of each element, which no shift depends on: Hf 4f7/2 at 14.2 eV from the Fermi level in hafnium (as given by the X-Ray Data Booklet); O 1s at 539.9 eV in H2O gas (as given by Ozaki et al., 2016); C 1s at 290.84 eV in CH4 gas (as given by Wang and Chong, 2025); Cu 2p3/2 at 932.7 eV from the Fermi level in copper (as given by the X-Ray Data Booklet).", "known_errors": "Our lab check was on faces of metals, clean and with atoms or small molecules. r²SCAN missed 19 measured shifts of the substrate's own top atoms by 0.07 eV on average, or 20% of their mean size (RPBE by 0.06 eV and PBEsol by 0.06 eV), and by 0.1 at most, and had the right sign in 15 of the 15 of 0.2 eV or more. It missed 34 binding energies by 0.20 eV on average, or 0.05% (RPBE by 0.26 eV and PBEsol by 0.27 eV), and by 0.7 at most. In a change of those from one species or surface to another it missed by 0.29 eV, or 23% of the changes' mean size. That met our own marks. It had no case like this one, with such a species on this sort of substrate, so these values' errors may be larger. A transition metal's own line in a compound is less sure: r²SCAN missed 6 measured shifts of Ti, Cr, Fe and Co between gases by 0.45 eV on average, or 18% (HSE06 by 0.30 eV). The scale of Hf is set in a metallic crystal, and carries over to other materials less well. On such scales r²SCAN's binding energies of gases were off from measurements by -0.1 to +0.1 eV for Sn, -1.2 to -0.3 eV for Ti, -1.1 to -0.3 eV for Cr, +0.3 to +0.4 eV for Fe and +0.2 to +0.9 eV for Co (at most 0.3%), and no other element was tested. A distance between such a line and another element's has that error too, and shifts between like compounds should be surer. On the molecules by which we chose the PAW files, r²SCAN's shifts differed on average from those of all-electron PySCF, whose whole core relaxes, by 0.04 eV for Hf (2%; 3 molecules; 0.25 eV in the final-state part alone), 0.03 eV for O (2%; 8 molecules; 0.05 eV in the final-state part alone), 0.05 eV for C (1%; 10 molecules; 0.03 eV in the final-state part alone) and 0.09 eV for Cu (16%; 3 molecules; 0.10 eV in the final-state part alone). In tests on Al, Cu or Ru, a line moved by 0.02 eV on average and 0.07 at most with the holes twice as far apart, at the same coverage (6 holes, in PBEsol); by 0.01 eV on average and 0.02 at most with a finer k-mesh (6 holes, in PBEsol); by 0.04 eV on average and 0.14 at most with a cutoff of 600 eV and exact projectors (6 holes, in r²SCAN). At the top of a tall species the holes' distance moved one by 0.11 eV. No thicker slab of a metal was tested. No shift of a surface species from a free molecule was checked against measurements, and such a one also has the error of the face's vacuum level. The lines are for this coverage, and include the field of the species in the other cells. In three PBEsol tests outside metals, a quarter of the coverage moved a line by 0.14 to 0.37 eV, or 14 to 27% of the species' change to the vacuum level. A line also depends on its structure: bonds 0.02 Å shorter moved one molecule's Hf 4f by 0.22 eV.", "substrate": {"about": "Its own lines are of a hole in a supercell of 64 atoms of the bulk crystal, at the slab's calculated lattice. The scales' crystals have lattices of their own, so even a pure metal's line can differ a little from the one that sets its scale.", "binding_energy_eV": {"Cu 2p3/2": {"r²SCAN": 932.8, "RPBE": 932.81, "PBEsol": 932.81}}, "clean_face's_work_function_eV": {"r²SCAN": 4.85, "RPBE": 4.61, "PBEsol": 4.92}, "work_function_with_the_species_in_r²SCAN_eV": 4.16}, "lines": [{"line": "Hf 4f7/2", "atom": "Hf1", "which_is": "Hf in Hf(OMe)4, bonded to 4 O, and to 2 Cu of the surface", "atoms_like_it_with_itself": 1, "bond_lengths_ang": {"O": [1.89, 1.94, 2.05, 2.06], "surface Cu": [2.82, 3.12]}, "height_over_the_clean_face's_outermost_heavy_atom_ang": 2.6, "binding_energy_eV": {"r²SCAN": 15.84, "RPBE": 15.71, "PBEsol": 15.55}, "shifts": [{"from": "free Hf(OMe)4's Hf bonded to 4 O", "eV": {"r²SCAN": -0.84, "RPBE": -0.93, "PBEsol": -0.73}, "initial-state_part_in_r²SCAN_eV": 1.47, "final-state_part_in_r²SCAN_eV": -2.31}], "in_r²SCAN": {"bader_charge_without_and_with_the_hole_e": [2.47, 2.38], "species'_gain_of_bader_electrons_with_the_hole": 0.81, "correction_for_the_hole's_images_already_included_eV": -0.03}}, {"line": "O 1s", "atom": "O2", "which_is": "O in Hf(OMe)4, bonded to C and Hf, and to Cu of the surface", "atoms_like_it_with_itself": 2, "bond_lengths_ang": {"C": [1.42], "Hf": [2.06], "surface Cu": [2.02]}, "height_over_the_clean_face's_outermost_heavy_atom_ang": 2.1, "binding_energy_eV": {"r²SCAN": 531.07, "RPBE": 531.09, "PBEsol": 531.19}, "shifts": [{"from": "free Hf(OMe)4's O bonded to C and Hf", "eV": {"r²SCAN": -0.96, "RPBE": -1.08, "PBEsol": -0.89}, "initial-state_part_in_r²SCAN_eV": 1.52, "final-state_part_in_r²SCAN_eV": -2.48}], "in_r²SCAN": {"bader_charge_without_and_with_the_hole_e": [-1.22, -0.75], "species'_gain_of_bader_electrons_with_the_hole": 0.45, "correction_for_the_hole's_images_already_included_eV": -0.04}}, {"line": "C 1s", "atom": "C3", "which_is": "C in Hf(OMe)4, bonded to 3 H and O", "atoms_like_it_with_itself": 4, "bond_lengths_ang": {"H": [1.09, 1.1, 1.1], "O": [1.4]}, "height_over_the_clean_face's_outermost_heavy_atom_ang": 3.6, "binding_energy_eV": {"r²SCAN": 286.28, "RPBE": 286.29, "PBEsol": 286.16}, "shifts": [{"from": "free Hf(OMe)4's C bonded to 3 H and O", "eV": {"r²SCAN": -0.85, "RPBE": -0.97, "PBEsol": -0.86}, "initial-state_part_in_r²SCAN_eV": 0.93, "final-state_part_in_r²SCAN_eV": -1.78}], "in_r²SCAN": {"bader_charge_without_and_with_the_hole_e": [0.5, -0.54], "species'_gain_of_bader_electrons_with_the_hole": 0.44, "range_of_the_like_atoms'_initial-state_shifts_from_this_one_eV": [-0.07, 0.02], "correction_for_the_hole's_images_already_included_eV": -0.14}}, {"line": "O 1s", "atom": "O4", "which_is": "O in Hf(OMe)4, bonded to C and Hf", "atoms_like_it_with_itself": 2, "bond_lengths_ang": {"C": [1.41], "Hf": [1.94]}, "height_over_the_clean_face's_outermost_heavy_atom_ang": 4.1, "doubt": "With a hole in every cell the work function is under 2 eV, so the species probably draws too many electrons. In one such test, putting the holes twice as far apart cut those by 30%, and the line by 0.11 eV. The hole draws much of an electron from the slab, although it lies over 4 Å above the surface. That state may be weak in a spectrum, whose main line would then lie higher.", "binding_energy_eV": {"r²SCAN": 531.25, "RPBE": 531.28, "PBEsol": 531.34}, "shifts": [{"from": "free Hf(OMe)4's O bonded to C and Hf", "eV": {"r²SCAN": -0.79, "RPBE": -0.88, "PBEsol": -0.75}, "initial-state_part_in_r²SCAN_eV": 0.91, "final-state_part_in_r²SCAN_eV": -1.7}], "in_r²SCAN": {"bader_charge_without_and_with_the_hole_e": [-1.17, -0.69], "species'_gain_of_bader_electrons_with_the_hole": 0.53, "range_of_the_like_atoms'_initial-state_shifts_from_this_one_eV": [0.0, 0.33], "correction_for_the_hole's_images_already_included_eV": -0.18}}, {"line": "Cu 2p3/2", "atom": "Cu5", "which_is": "surface Cu bonded to 9 Cu, and to O of the species", "atoms_like_it_with_itself": 2, "bond_lengths_ang": {"Cu": "2.53 to 2.60", "species O": [2.02]}, "height_over_the_clean_face's_outermost_heavy_atom_ang": 0.1, "binding_energy_eV": {"r²SCAN": 932.4, "RPBE": 932.41, "PBEsol": 932.42}, "shifts": [{"from": "the substrate's own line", "eV": {"r²SCAN": -0.4, "RPBE": -0.4, "PBEsol": -0.39}, "initial-state_part_in_r²SCAN_eV": -0.26, "final-state_part_in_r²SCAN_eV": -0.14}], "in_r²SCAN": {"bader_charge_without_and_with_the_hole_e": [0.2, 0.7], "correction_for_the_hole's_images_already_included_eV": 0.0}}, {"line": "Cu 2p3/2", "atom": "Cu6", "which_is": "surface Cu bonded to 9 Cu, and to Hf of the species", "atoms_like_it_with_itself": 2, "bond_lengths_ang": {"Cu": "2.46 to 2.56", "species Hf": [3.12]}, "height_over_the_clean_face's_outermost_heavy_atom_ang": -0.1, "binding_energy_eV": {"r²SCAN": 932.7, "RPBE": 932.7, "PBEsol": 932.68}, "shifts": [{"from": "the substrate's own line", "eV": {"r²SCAN": -0.11, "RPBE": -0.11, "PBEsol": -0.13}, "initial-state_part_in_r²SCAN_eV": -0.22, "final-state_part_in_r²SCAN_eV": 0.11}], "in_r²SCAN": {"bader_charge_without_and_with_the_hole_e": [-0.1, 0.36], "range_of_the_like_atoms'_initial-state_shifts_from_this_one_eV": [0.0, 0.3], "correction_for_the_hole's_images_already_included_eV": 0.0}}], "agreement_of_the_functionals": {"shifts_whose_sign_they_agree_on": 6, "shifts_whose_sign_they_disagree_on": 0, "their_mean_span": "0.11 eV, or 17% of the shifts' mean size"}, "clean_face's_top_atoms'_binding_energies_in_r²SCAN_eV": ["Cu bonded to 9 Cu, 0.0 Å deep: 932.48", "Cu bonded to 12 Cu, 2.0 Å deep: 932.77"], "structure": {"about": "In Å, with z along the outward normal. The atoms with lines are numbered, and the rest of the species and the slab's nearest atoms follow.", "cell_ang": [[10.07, 0.0, 0.0], [-5.035, 8.721, 0.0], [0.0, 0.0, 22.0]], "atoms": ["Hf1 0.00 0.00 0.00", "O2 1.45 1.40 -0.43", "C3 1.47 -2.74 0.99", "O4 -0.59 1.05 1.52", "Cu5 1.69 1.46 -2.44", "Cu6 -0.84 1.48 -2.62", "C -3.06 -0.75 0.43", "O -1.93 -0.55 -0.42", "H -2.80 -0.48 1.45", "H -3.89 -0.12 0.09", "H -3.37 -1.79 0.38", "O 0.85 -1.50 0.79", "H 2.39 -2.80 0.40", "H 1.72 -2.86 2.05", "H 0.81 -3.55 0.69", "C -1.27 2.29 1.56", "H -0.70 3.07 1.04", "H -1.40 2.59 2.60", "H -2.25 2.22 1.09", "C 2.22 2.22 0.43", "H 2.15 3.27 0.11", "H 1.86 2.13 1.46", "H 3.27 1.92 0.39", "Cu -2.07 -0.71 -2.43", "Cu -2.08 2.19 -4.62", "Cu 0.46 2.19 -4.59", "Cu -0.84 0.00 -4.61", "Cu -2.08 3.65 -2.57", "Cu -3.35 1.50 -2.59", "Cu 0.42 3.67 -2.59", "Cu 2.96 -0.73 -2.58", "Cu 4.23 1.47 -2.59", "Cu 0.45 -0.74 -2.68", "Cu 2.96 3.67 -2.59", "Cu 2.94 2.18 -4.57", "Cu 1.71 0.03 -4.61", "Cu -4.62 -0.72 -2.59", "Cu 1.69 -2.89 -2.57", "Cu 1.68 5.82 -2.59", "Cu 4.23 5.81 -2.57", "Cu -3.32 0.00 -4.57", "Cu -0.83 5.83 -2.57", "Cu -0.82 4.37 -4.61"]}, "run_times": ["the ground state of a slab in VASP, in PBEsol and then RPBE and then r²SCAN (85 atoms): 3,542 s on 16 vCPUs (Intel Xeon).", "a core hole of a slab in VASP, in PBEsol and then RPBE and then r²SCAN, 6 runs (85 atoms): 1,366 to 3,932 s each on 16 vCPUs (AMD EPYC)."]}